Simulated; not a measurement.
{"formula": "C12H6N4", "space_group": "C2/c", "property": "band gap", "method": {"name": "HSE06, without phonons or spin–orbit coupling, but for the values that name the coupling", "program": "dft", "known_error": "In our tests on crystals of molecules or rare-gas atoms, HSE06's gap was 2 to 4.6 eV narrower than our G₀W₀'s and 3.8 narrower than one measured band gap, though 0.3 above one edge of absorption."}, "notes": ["Coordinates of k are in the reciprocal axes of the conventional cell."], "structure": {"cell": {"a": 17.972, "b": 7.2, "c": 7.303, "beta": 99.64}, "sites": [["C", "8f", 0.0002, 0.1926, 0.4959], ["C", "8f", 0.0643, 0.0959, 0.0802], ["C", "8f", 0.0647, 0.0971, 0.5762], ["C", "8f", 0.1201, 0.3782, 0.7441], ["C", "8f", 0.1364, 0.2061, 0.6523], ["C", "8f", 0.1902, 0.0951, 0.7793], ["H", "8f", 0, 0.3426, 0.49], ["H", "8f", 0.1136, 0.1734, 0.1438], ["H", "8f", 0.1647, 0.2479, 0.5362], ["N", "8f", 0.1065, 0.4859, 0.3147], ["N", "8f", 0.2311, -0.0012, 0.3765]], "relaxed_in": "r²SCAN+rVV10", "starting_structure": "a measured one from the Crystallography Open Database"}, "values": {"band_gap_eV": 5.04, "gap_type": "direct", "valence_top_at": "zone-boundary point k = (1, 0, 0)", "conduction_bottom_at": "zone-boundary point k = (1, 0, 0)", "least_direct_gap_eV": 5.04, "band_gap_with_spin_orbit_eV": 5.04}, "ground_state": {"method": "r²SCAN+rVV10", "program": "dft", "energy_above_hull_meV_per_atom": 369, "band_gap_eV": 4.26, "magnetic_order": "none"}, "notes_on_the_results": {"notes": ["The valence bands are as high at the zone-boundary point k = (0.5, 0.5, 0), to within 0.01 eV.", "Spin–orbit coupling doesn't change the gap in r²SCAN on this structure, and so is taken not to change HSE06's.", "The remaining notes are on the crystal's structure and ground state.", "Its volume ends 7% smaller than in the measured structure from which it began. The calculation leaves out thermal and zero-point expansion."]}, "run_times": {"this_property": ["HSE06 single point with band energies (44 atoms, 15 k-points, bands at 6 k-points): 33 s on 16 vCPUs (Intel Xeon).", "r²SCAN single point, 2 runs (44 atoms): 7 s (30 k-points) and 14 s (90 k-points) on 16 vCPUs (Intel Xeon).", "r²SCAN single point with band energies, 2 runs (44 atoms, 30 k-points): 8 s (bands at 23 k-points) and 16 s (bands at 66 k-points) on 16 vCPUs (Intel Xeon).", "r²SCAN+SOC single point with band energies (44 atoms, 30 k-points, with a search for the band edges over many further k-points): 22 s on 16 vCPUs (Intel Xeon).", "Together these used 27 vCPU-minutes.", "Of these, the runs added for a study of the band edges with spin–orbit coupling (methods run: r²SCAN, r²SCAN+SOC) used 18 vCPU-minutes.", "A calculation may also rest on runs that weren't added for it."]}}